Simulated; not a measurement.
{"property": "capture of carriers at a defect's level", "host": "diamond", "formula": "C", "space_group": "Fd-3m", "defect": "Be on a site of C next to Si on a site of C", "symbol": "Be_C–Si_C", "level": "(0/-1)", "series": ["Capture at the levels of Be_C–Si_C in diamond", "Capture at the (0/-1) level of Be_C in diamond, alone and with a neighbouring defect", "Capture at the (0/-1) level of Si_C in diamond, alone and with a neighbouring defect"], "method": "Every value is calculated by DFT, and not measured, in our plane-wave PAW DFT code. Each is under its method's name: the screened hybrid HSE06; DD-r²SCAN, which is r²SCAN with a share of 1/ε∞ = 0.173 of unscreened exact exchange; the middle-range hybrid HISS; or plain r²SCAN, whose gap is too narrow. The cell has 216 sites, on r²SCAN's lattice, with a shifted 2×2×2 k-mesh and smooth cutoffs centred on 390 eV (HSE06, DD-r²SCAN, HISS and r²SCAN). Each charge's start came from a search of many sites, shapes and spins in r²SCAN and HSE06, on an earlier build. HSE06 relaxed those starts. To find two states that a downhill path joins, one charge's structure is then given the other charge and relaxed. Each method relaxed both states at those spins, and followed each along the line through the minima, with closed shells kept unpolarised. Lower electronic states were searched for at both minima's structures, and not at the other points. The points take a looser SCF tolerance than the default, which moved a test's energy by under 0.2 meV. Where the carrier leaves its orbital on the defect, the difference of the two curves is extended as a straight line. Levels have Kumagai and Oba's correction (Phys. Rev. B 89, 195205), and count from that method's own band edges. Cross-sections follow Alkauskas, Yan and Van de Walle (Phys. Rev. B 90, 075202), on each method's anharmonic curves. All take HSE06's electron–phonon coupling with the bands within 26 meV of the edge, uncorrected for the cell's charge, and a point charge's Sommerfeld factor at HSE06's harmonic mean mass. That analysis is by our own code. There is no spin–orbit coupling, dispersion term, vibrational entropy or narrowing of the gap by vibrations.", "lab_check": {"result": "This kind missed most of the marks that were set before it was compared with measurements. Only its levels passed. The figures are HSE06's, mostly for Si, Ge and GaN, and no gate oxide or silicon nitride was checked.", "levels": "Passed in HSE06 and DD-r²SCAN, and missed in the other two. 55 of 57 were found, and missed by 0.13 eV on average (10% of the gap), and by up to 0.67. DD-r²SCAN's missed by 0.13, HISS's by 0.18 and r²SCAN's by 0.28. Differences within a host missed by 0.14 eV, which is 90% of their mean size, though those over 0.2 eV had the right sign in 93% of pairs. The only three in oxides (Ga₂O₃ and ZnO) were all about 0.4 eV too shallow (34 to 71% of their depth). HSE06's gaps of GaN and AlN are 8% too narrow, and the other hybrids' 5 to 16% too wide. Oxides' gaps may be further off.", "relaxation_energies": "Missed. 20 were too large by 0.17 eV on average (53% of the measured mean), as an offset and not a factor, and the other hybrids' were larger still. In GaN about 0.07 eV of that comes from how the measured ones are defined. Changes within a host were good to 28%, and those over 0.1 eV had the right sign in 96% of pairs. Ten phonon energies were 37% too low, largely as they leave out the ions beyond the cell.", "light": "Missed. All 16 energies were too low, by 0.45 eV on average (17%; DD-r²SCAN's missed by 12% and HISS's by 11%) and by up to 1.3 in ZnO, though changes over 0.2 eV within a host all had the right sign. Ten widths in GaN were within 11% on average, but their order was unreliable.", "cross_sections": "Missed badly. 30 of 44 got a value. The 16 that release under three times their relaxation energy were off by a median factor of 10, and by up to 10⁵. The other 14 were off by a median factor of about 6,000, and by up to 10¹⁰ or more, nearly all too low, as were all 7 at attractive centres.", "barriers": "Missed. The cross-sections' own had a value for only 11, which missed by 0.02 eV on average, or as much as their size. Of the 16 classical barriers on the curves, 8 were under 0.1 eV, and the rest were 0.12 to 2.3 eV. So a high barrier or a small cross-section here doesn't show that the real capture is slow."}, "known_error": "A random sample, of 69 levels of 25 defects, was repeated in HSE06 in a cell about twice as large, at one k-point. In gaps over 2 eV the levels moved by 0.3% of the gap on average, the relaxation energies by 1.5% of their mean and the barriers by 5% of theirs. In narrower gaps those were 1.3%, 7% and 27%, the last mostly in a few cases. Cross-sections typically moved under twofold, but at worst by over 10⁵ (in Ge). By the later, fuller set of those repeats, about one in nine distances between the minima, and one in seven Huang–Rhys factors, moved by 10% or more. Searching 26 crossings in all coordinates changed their barriers by about 20% of their mean, and lowered 5 by over 0.1 eV. In a small cell, VASP's HSE06 repeated 172 sums of the two relaxation energies to 0.3% of their mean in the wider gaps, and to 0.5% in the narrower. In one more it ended in another electronic state, and was 55% higher. A barrier that rests on an extended curve is rough. Searching 61 defects again, with three times the random moves, found a lower state at 7 of their 183 stable charges (4%).", "definitions": "Q is the mass-weighted distance along the straight line from the higher charge's minimum (x = 0) to the lower's (x = 1). A charge's relaxation energy is its energy at the other's structure above its own minimum. Its phonon energy is from the cell's curvature along Q about that minimum, and its Huang–Rhys factor counts the phonons in its relaxation. A barrier on the curves is the least classical energy at which the two states meet, with the carrier at its band's edge. Tunnelling or a crossing off the line can make a real activation energy far lower, and a repulsive centre's field adds to it. Marcus's is (released − λ)²/4λ, for the mean relaxation energy λ, where the two are within twofold. A capture is inverted if it releases more than the final charge's relaxation energy. Light's energies are vertical ones, between the level and that band's edge. They're given where they lie in the gap and both charges keep the carrier on the defect, and don't show that it glows. A width is at half height, for a Gaussian. It takes one vibration along the line for all those in the cell, and so is narrower than they would give wherever soft and stiff ones both take part. A cross-section is for direct capture by many phonons alone, into one final structure, and is the coefficient over √(3kT/m), with the density-of-states mass. It leaves out capture through excited or hydrogen-like states, other vibrations, Auger capture and light, so a real one can be far larger. The carrier is taken to be in its band, though many oxides trap holes by themselves. A host's atom between the sites, with an empty site beside it, has sometimes just swung aside by about 1 Å, with its bonds whole. A small v is a vacancy.", "band_gap_eV": {"HSE06": 5.29, "DD-r²SCAN": 5.59, "HISS": 6.02, "r²SCAN": 4.36}, "level_above_valence_band_eV": {"HSE06": 3.79, "DD-r²SCAN": 3.86, "HISS": 4.1, "r²SCAN": 3.26}, "distance_between_the_minima_u½Å": {"HSE06": 1.78, "DD-r²SCAN": 1.81, "HISS": 1.83, "r²SCAN": 1.76}, "longest_move_of_an_atom_Å": {"HSE06": 0.33, "DD-r²SCAN": 0.34, "HISS": 0.34, "r²SCAN": 0.33}, "states": [{"charge": 0, "net_spin_μB": 0, "structure_in_HSE06": "One Be lies 0.79 Å from a 4-fold site of C, with 6 C at 1.62 to 1.94 Å and 1 Si at 1.95 Å. One Si lies 0.38 Å from a 4-fold site of C, with 6 C at 1.81 to 2.26 Å and 1 Be at 1.95 Å. Those two atoms are 1.95 Å apart.", "relaxation_energy_eV": {"HSE06": 1.01, "DD-r²SCAN": 1.04, "HISS": 1.11, "r²SCAN": 0.95}, "phonon_energy_meV": {"HSE06": 52, "DD-r²SCAN": 52, "HISS": 53, "r²SCAN": 51}, "Huang_Rhys_factor": {"HSE06": 19.0, "DD-r²SCAN": 20.0, "HISS": 21.0, "r²SCAN": 19.0}}, {"charge": -1, "net_spin_μB": 1, "structure_in_HSE06": "One Be lies 0.46 Å from a 4-fold site of C, with 3 C at 1.60 Å and 1 Si at 1.86 Å. One Si lies on a 4-fold site of C, with 3 C at 1.75 Å and 1 Be at 1.86 Å. Those two atoms are 1.86 Å apart.", "relaxation_energy_eV": {"HSE06": 1.1, "DD-r²SCAN": 1.16, "HISS": 1.26, "r²SCAN": 1.01}, "phonon_energy_meV": {"HSE06": 59, "DD-r²SCAN": 60, "HISS": 61, "r²SCAN": 59}, "Huang_Rhys_factor": {"HSE06": 19.0, "DD-r²SCAN": 19.0, "HISS": 21.0, "r²SCAN": 17.0}}], "electron_capture": {"reaction": "Be_C–Si_C(0) + e⁻ → Be_C–Si_C(-1)", "centre": "neutral", "energy_released_eV": {"HSE06": 1.51, "DD-r²SCAN": 1.72, "HISS": 1.92, "r²SCAN": 1.1}, "barrier_rests_on_an_extended_curve_in": "HSE06, DD-r²SCAN, HISS and r²SCAN", "barrier_on_the_curves_eV": {"HSE06": 0.04, "DD-r²SCAN": 0.08, "HISS": 0.09, "r²SCAN": 0.0}, "Marcus's_barrier_eV": {"HSE06": 0.05, "DD-r²SCAN": 0.09, "HISS": 0.11, "r²SCAN": 0.0}, "emitted_light_eV": {"HSE06": 0.41, "DD-r²SCAN": 0.56, "HISS": 0.66, "r²SCAN": 0.09}, "absorbed_light_that_frees_the_carrier_eV": {"HSE06": 2.52, "DD-r²SCAN": 2.77, "HISS": 3.03, "r²SCAN": 2.05}, "direct_multiphonon_cross_section_at_300_K_cm²": {"HSE06": 6.3e-15, "DD-r²SCAN": 2.6e-15, "HISS": 1.9e-15, "r²SCAN": 1.7e-14}, "its_range_among_the_hybrids_in_decades": 0.5, "in_HSE06": {"coupling_eV_per_u½Å": 0.069, "coupling_taken_at": "Be_C–Si_C(-1)", "Sommerfeld_factor_at_300_K": 1.0, "coefficient_at_300_K_cm³_per_s": 1.1e-07, "cross_section_cm²": {"150 K": 7.3e-15, "450 K": 6.1e-15}, "its_activation_energy_near_300_K_eV": 0.0}}, "hole_capture": {"reaction": "Be_C–Si_C(-1) + h⁺ → Be_C–Si_C(0)", "centre": "attractive", "energy_released_eV": {"HSE06": 3.79, "DD-r²SCAN": 3.86, "HISS": 4.1, "r²SCAN": 3.26}, "barrier_on_the_curves_eV": {"HSE06": "over 2.5", "DD-r²SCAN": "over 2.5", "HISS": "over 2.5", "r²SCAN": "not found, as too few points count"}, "Marcus's_barrier_eV": {"HSE06": 1.77, "DD-r²SCAN": 1.73, "HISS": 1.78, "r²SCAN": 1.32}, "emitted_light_eV": {"HSE06": 2.78, "DD-r²SCAN": 2.82, "HISS": 2.99, "r²SCAN": 2.31}, "its_width_at_0_K_eV": {"HSE06": 0.51, "DD-r²SCAN": 0.51, "HISS": 0.53, "r²SCAN": 0.49}, "absorbed_light_that_frees_the_carrier_eV": {"HSE06": 4.89, "DD-r²SCAN": 5.02, "HISS": 5.36, "r²SCAN": 4.27}, "doubts_on_the_cross_section": "In HSE06 the capture releases over three times its relaxation energy, where one vibration gives far too little, and other routes usually take over. An attractive centre often captures much faster through its hydrogen-like states.", "direct_multiphonon_cross_section_at_300_K_cm²": {"HSE06": "under 1e-24", "DD-r²SCAN": "under 1e-24", "HISS": "under 1e-24"}, "in_HSE06": {"coupling_eV_per_u½Å": 0.052, "coupling_taken_at": "Be_C–Si_C(0)", "Sommerfeld_factor_at_300_K": 16.0}}, "agreement_between_methods": {"the_level_lies": {"in the gap's upper half": "HSE06, DD-r²SCAN, HISS and r²SCAN"}, "the_lower_barrier_on_the_curves_is": {"the electron's": "HSE06, DD-r²SCAN and HISS"}, "the_electron's_capture_is": {"inverted": "HSE06, DD-r²SCAN, HISS and r²SCAN"}, "the_hole's_capture_is": {"inverted": "HSE06, DD-r²SCAN, HISS and r²SCAN"}, "range_of_λ_among_the_hybrids_as_percent_of_its_mean": 12}, "atoms_in_HSE06": {"orbital_that_takes_the_carrier": "By Löwdin's projections at x = 0.5 and one k-point, which can make like atoms differ, it has 42% on Si1 (mostly p), 9% on Be1 (mostly p), 6% on C3 (mostly p), 6% on C2 (mostly p) and 6% on C1 (mostly p), and 3% on the half of the atoms that is furthest from the defect.", "bonds_and_near_distances_that_change_most_Å_from_0_to_-1": ["C8–Be1 1.943 → 2.187", "C7–Be1 1.943 → 2.187", "C9–Be1 1.943 → 2.187", "Be1–Si1 1.954 → 1.860", "C8–C1 1.596 → 1.533", "C7–C3 1.596 → 1.533"], "columns": "atom | place at x = 0, in Å from the defect's middle | move to x = 1, in Å | moments at x = 0 and 1, in μB", "nearest_atoms": ["Be1 | 0.56 -0.56 0.56 | -0.19 0.19 -0.19 | 0.00 0.12", "Si1 | -0.56 0.56 -0.56 | -0.14 0.14 -0.14 | 0.00 0.27", "C1 | 1.02 -1.02 -0.93 | 0.05 -0.05 0.03 | 0.00 0.07", "C2 | -0.93 -1.02 1.02 | 0.03 -0.05 0.05 | 0.00 0.07", "C3 | 1.02 0.93 1.02 | 0.05 -0.03 0.05 | 0.00 0.07", "C4 | -1.71 -0.22 -1.71 | -0.04 0.01 -0.04 | 0.00 0.02", "C5 | -1.71 1.71 0.22 | -0.04 0.04 -0.01 | 0.00 0.02", "C6 | 0.22 1.71 -1.71 | -0.01 0.04 -0.04 | 0.00 0.02", "C7 | 1.89 -0.08 1.89 | 0.01 0.00 0.01 | 0.00 0.03", "C8 | 1.89 -1.89 0.08 | 0.01 -0.01 0.00 | 0.00 0.03", "C9 | 0.08 -1.89 1.89 | 0.00 -0.01 0.01 | 0.00 0.03"]}, "curves_in_HSE06": {"columns": "x | Q in u½Å | the cell's energy in eV above its own minimum, of Be_C–Si_C(0) | of Be_C–Si_C(-1). Brackets mark a point that the curve leaves out, as one charge's electrons are changing their state there or before it, and a dash one that wasn't obtained.", "points": ["-1.54 | -2.73 | 2.624 | –", "-1.15 | -2.04 | 1.417 | –", "-0.76 | -1.36 | 0.609 | (2.378)", "-0.37 | -0.66 | 0.142 | (1.820)", "0.00 | 0.00 | 0.000 | 1.103", "0.25 | 0.44 | 0.063 | 0.656", "0.50 | 0.89 | 0.251 | 0.306", "0.75 | 1.33 | 0.566 | 0.080", "1.00 | 1.78 | 1.009 | 0.000", "1.34 | 2.37 | 1.812 | 0.156", "1.65 | 2.94 | 2.797 | 0.614", "1.97 | 3.51 | 4.023 | 1.410", "2.31 | 4.09 | 5.547 | 2.606"]}, "host_crystal": {"primitive_cell_Å": ["0.0000 1.7799 -1.7799", "-1.7799 -1.7799 0.0000", "0.0000 1.7799 1.7799"], "supercell_matrix": [[-3, 0, 3], [-3, 0, -3], [-3, -6, -3]], "nearest_image_Å": 10.7, "means_over_directions_in_r²SCAN": {"optical_permittivity": 5.78, "static_permittivity": 5.78}, "masses_of_one_band_and_valley_in_HSE06": {"electron": {"density_of_states": 0.48, "harmonic_mean": 0.37}, "hole": {"density_of_states": 0.61, "harmonic_mean": 0.33}}}, "run_times": ["HSE06 relaxation and search for lower electronic states in our DFT code, 3 runs (216 atoms): 20 to 30 s each on one H100.", "HSE06 in our DFT code: both charges' relaxations, the points of both curves, and the searches for lower electronic states (216 atoms): 188 s on one H100.", "HSE06 relaxation of the perfect supercell, and band edges in the primitive cell, in our DFT code (216 atoms): 9 s on one H200.", "HSE06 electron–phonon couplings with the band edges in our DFT code (216 atoms): 94 s on one H100.", "DD-r²SCAN in our DFT code: both charges' relaxations, the points of both curves, and the searches for lower electronic states (216 atoms): 195 s on one H100.", "DD-r²SCAN relaxation of the perfect supercell, and band edges in the primitive cell, in our DFT code (216 atoms): 15 s on one H200.", "HISS in our DFT code: both charges' relaxations, the points of both curves, and the searches for lower electronic states (216 atoms): 284 s on one H100.", "HISS relaxation of the perfect supercell, and band edges in the primitive cell, in our DFT code (216 atoms): 27 s on one H200.", "r²SCAN in our DFT code: both charges' relaxations, the points of both curves, and the searches for lower electronic states (216 atoms): 1,094 s on 32 vCPUs (AMD EPYC 9755).", "r²SCAN relaxation of the perfect supercell, and band edges in the primitive cell, in our DFT code (216 atoms): 27 s on 32 vCPUs (Intel Xeon)."]}